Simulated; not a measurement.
{"formula": "C12H15Cl3NO5P", "space_group": "P2_1", "property": "orbital make-up of the electronic states", "method": {"name": "r²SCAN+rVV10, with Löwdin's projections of the states", "program": "our DFT code", "known_error": "In our tests on 61 crystals, our DFT code and VASP agreed within 0.05 eV on a centre and 1 point on a share nine times in ten, but another choice of orbitals often changes a share by 10 to 60% of itself, and typically moves a centre by 0.1 eV, or by 0.3 for an early metal's d and 0.7 for a metal's p."}, "notes": ["Our DFT code projects the states on free atoms' orbitals, made orthogonal by Löwdin's method, and our own script averages over energy, so counts and shares are approximate.", "A shell's centre is the mean energy of the middle 80% of its filled states, over all its element's atoms, and its marks are the means around their 10% and 90% points. Its count includes its share of the bonds, so a formally empty shell has one too.", "What a shell has below the lowest energy that is counted, as in the 2s bands of N, O and F, is left out, so its count can be short.", "Energies are from the valence-band top, and states are counted down to −12 eV. A shell may have gaps between its marks, so its centre is a mean and needn't be a level. Weight in a distant band can pull a mark far out, and the centre too.", "The shares of the highest filled and the lowest empty state are means over any states that are degenerate with them. Those within 0.3 eV can differ, since a flatter band nearby can outweigh that state.", "The rest of the states lies in shells that aren't named, such as most elements' outer s, or in no orbital, as between the atoms.", "The remaining notes are on the crystal's structure and ground state.", "In a crystal of molecules, the gap in r²SCAN+rVV10 was typically 35 to 45% narrower than by G₀W₀ in our tests."], "values": {"filled_shells": {"C 2p": {"electrons_per_atom": 2.7, "centre_eV": -4.74, "lower_mark_eV": -8.4, "upper_mark_eV": -1.2}, "H 1s": {"electrons_per_atom": 0.7, "centre_eV": -4.9, "lower_mark_eV": -8.6, "upper_mark_eV": -1.9}, "P 3p": {"electrons_per_atom": 1.2, "centre_eV": -5.7, "lower_mark_eV": -8.7, "upper_mark_eV": -2.2}, "O 2p": {"electrons_per_atom": 4.6, "centre_eV": -3.28, "lower_mark_eV": -7.0, "upper_mark_eV": -0.7}, "N 2p": {"electrons_per_atom": 3.2, "centre_eV": -4.44, "lower_mark_eV": -9.0, "upper_mark_eV": -0.2}, "Cl 3p": {"electrons_per_atom": 5.0, "centre_eV": -3.03, "lower_mark_eV": -6.8, "upper_mark_eV": -1.5}}, "shares_within_0.3_eV_of_the_valence_band_top_percent": {"C 2p": 51, "O 2p": 26, "N 2p": 14, "H 1s": 4, "Cl 3p": 2, "the rest": 3}, "shares_within_0.3_eV_of_the_conduction_band_bottom_percent": {"Cl 3p": 32, "C 2p": 28, "O 2p": 8, "N 2p": 4, "H 1s": 1, "the rest": 26}, "shares_of_the_highest_filled_state_percent": {"C 2p": 83, "O 2p": 9, "Cl 3p": 3, "H 1s": 2, "N 2p": 1, "the rest": 2}, "shares_of_the_lowest_empty_state_percent": {"Cl 3p": 39, "C 2p": 17, "O 2p": 4, "H 1s": 2, "N 2p": 1, "P 3p": 1, "the rest": 37}}, "structure": {"cell": {"a": 5.605, "b": 15.141, "c": 8.714, "beta": 95.34}, "sites": [["C", "2a", 0.0217, -0.0004, 0.0514], ["C", "2a", 0.0267, 0.4484, 0.1003], ["C", "2a", 0.1228, 0.5, 0.2454], ["C", "2a", 0.1199, 0.8514, 0.448], ["C", "2a", 0.1873, 0.6026, 0.6939], ["C", "2a", 0.2463, 0.3781, 0.902], ["C", "2a", 0.2495, 0.3896, 0.0738], ["C", "2a", 0.2638, 0.5053, 0.7343], ["C", "2a", 0.2636, 0.3184, 0.1946], ["C", "2a", 0.3359, 0.36, 0.3258], ["C", "2a", 0.3473, 0.161, 0.7937], ["C", "2a", 0.3729, 0.4556, 0.2828], ["H", "2a", 0.0079, 0.4955, 0.3393], ["H", "2a", -0.0009, 0.5704, 0.9638], ["H", "2a", 0.1286, 0.9081, 0.881], ["H", "2a", 0.0382, 0.9159, 0.4609], ["H", "2a", 0.1484, 0.5697, 0.2196], ["H", "2a", 0.1521, 0.8196, 0.56], ["H", "2a", 0.2017, 0.9857, 0.1049], ["H", "2a", 0.2017, 0.2514, 0.1775], ["H", "2a", 0.2862, 0.8585, 0.3938], ["H", "2a", 0.2787, 0.1466, 0.6751], ["H", "2a", 0.3471, 0.3344, 0.4421], ["H", "2a", 0.3949, 0.1001, 0.8555], ["H", "2a", 0.4246, 0.3661, 0.865], ["H", "2a", 0.5033, 0.4935, 0.3558], ["H", "2a", 0.5025, 0.2048, 0.7978], ["P", "2a", 0.0385, 0.2922, 0.8256], ["O", "2a", 0.0468, 0.2958, 0.645], ["O", "2a", 0.1585, 0.201, 0.8729], ["O", "2a", 0.2007, 0.8014, 0.1192], ["O", "2a", 0.414, 0.47, 0.6617], ["O", "2a", 0.4436, 0.4473, 0.1285], ["N", "2a", 0.156, 0.4652, 0.8469], ["Cl", "2a", 0.128, 0.1067, 0.3568], ["Cl", "2a", 0.2725, 0.6745, 0.8509], ["Cl", "2a", 0.3298, 0.6391, 0.5319]], "relaxed_in": "r²SCAN+rVV10", "starting_structure": "a measured one from the Crystallography Open Database"}, "ground_state": {"method": "r²SCAN+rVV10", "program": "our DFT code", "energy_above_hull_meV_per_atom": 316, "magnetic_order": "none"}, "notes_on_the_results": {"notes": ["The remaining notes are on the crystal's structure and ground state.", "Its volume ends 8% smaller than in the measured structure from which it began. The calculation leaves out thermal and zero-point expansion."]}, "run_times": {"this_property": ["Our DFT code, r²SCAN+rVV10 single point with density of states (74 atoms, 45 k-points, 280-point k-mesh for the density of states): 5.0 min on 16 vCPUs (AMD EPYC)."]}}